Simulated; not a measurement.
{"film": "amorphous Ga–Zn oxide (Ga:Zn = 1:2)", "defect": "an oxygen vacancy", "method": "Plane-wave PAW DFT in VASP 6.6.1, with the potentials In_d, Ga_d_GW, Zn, O and H, at 450 eV, in a periodic amorphous cell of about 72 metal atoms, made self-consistent at the one k-point (¼, ¼, ¼). Each run begins with a rough one in PBEsol, which in a charged cell gives a BRMIX warning, as it starts from neutral atoms. Every run is a single point at a structure that r²SCAN relaxed in our DFT code, in a cell that a learned potential had quenched. A defect's structure is a minimum from a search about one site. It needn't be the lowest there, nor its charge the stable one. The cell has one defect for about 100 O, and a uniform background cancels any charge. Its O are matched to the perfect film's by the least movement, which also names any vacant site, and a distance from the defect is from the nearest of that site and its H. r²SCAN and LAK are meta-GGAs, and HSE06 is a screened hybrid. A hyperfine coupling, as ESR or ENDOR sees it, is between the cell's one unpaired electron and a nucleus, with the atoms at rest, scalar relativity and no spin–orbit coupling. It has an isotropic (Fermi contact) part and a dipolar one, and its principal values include both. The core's polarisation is included for O, and left out for the metals. The nuclear g-factors are 5.586 for ¹H, −0.758 for ¹⁷O, 1.231 for ¹¹⁵In, 1.344 for ⁶⁹Ga and 0.350 for ⁶⁷Zn, from PySCF's table. An atom's spin is that within its own sphere, so the atoms' spins add up to less than one, and H's small sphere holds only about 37% of a neutral H atom's. The spread is the share of the atoms over which the spin lies, by the participation ratio of their spins' sizes. The pattern's standard deviation is that in field of all the ESR lines together, resolved splittings included, from the couplings of all the cell's In, Ga and H, taken as those isotopes, over all directions, at a g of 2 and in a much greater field. It isn't one line's width, and where one nucleus gives most of it, ESR may see separate lines. In, Ga and Zn count as bonded to O within 2.65, 2.35 and 2.5 Å, and to H within 2.45, 2.2 and 2.25, and H to O within 1.3.", "film's_making": "The film is modelled by 7 cubic, periodic and stoichiometric cells of 156 atoms, with no surface and no hydrogen of their own. A learned potential cooled each from a melt, at 30 K/ps from 1,900 to 700 K, at no pressure. Most compositions were cooled more slowly, but those like this one then tend to crystallise. 1 more of this film's cells was dropped for beginning to crystallise. r²SCAN relaxed the cells to zero pressure, though a cube keeps a shear stress of about 1 GPa, and aged them: it put a vacancy (neutral, and +2) or a proton at each O, or a hydride beside each metal atom, relaxed, undid that and relaxed again, and kept any form that was over 0.04 eV lower with no O–O or metal–metal bond. A wider search can still find lower ones. A sputtered or ALD film isn't made so, and its structure may differ.", "known_errors": "Such a form is almost never the stable one, and many sites have none. Of about 2,100, 99% lay over the mean of the two neighbouring charges in HSE06, and a neutral H atom by 1.7 to 3.2 eV. In eight small radicals in r²SCAN, each element's largest principal values were on average within 3% of those of PySCF with all electrons. In another, whose spin lies in a p orbital of O, r²SCAN's isotropic part there was 50% too large, and HSE06's 4%. At a Zn with spin in its d shell, the core's term that is left out can exceed the isotropic coupling. In six defects' cells in r²SCAN, four k-points moved the largest isotropic coupling by at most 3%, though in three the gap closed, so a larger cell, which wasn't tried, might not hold the electron so. LAK's and HSE06's values are at r²SCAN's structure, and would differ at their own. No second code has repeated a film.", "lab_check": "Against the largest principal values at ten nuclei, of interstitial Zn in ZnSe, H in CaF₂, muonium in MgO and the radicals ZnH, GaO and InO, HSE06's median miss was 5%, with eight within 30%, which passes our bars of 15% and three quarters. r²SCAN's was 5%, and LAK's 6%. But the only Ga and In among them, in GaO and InO, were 46 and 68% too small in HSE06, 30 and 44% in r²SCAN, and 10 and 12% in LAK. We found no measured coupling of a vacancy, or in a film.", "series": "Hyperfine couplings: oxygen vacancies in amorphous Ga–Zn oxide (Ga:Zn = 1:2)", "cell": {"name": "cell 3, site 128", "atoms_with_no_defect": "Ga24 Zn48 O84", "side_Å": 12.61, "film's_density_g/cm³": 5.14}, "charge": "+1", "metals_about_the_vacant_site_in_the_perfect_film": "GaZn3", "atoms_within_4_Å_of_the_defect_or_described_below,_by_their_numbers_in_this_cell,_xyz_in_Å": "the vacant site: 0.00 0.00 0.00; Ga 3: 0.47 0.94 1.19; Zn 53: 1.01 -1.49 -0.85; Zn 61: -2.18 -0.47 -0.24; Zn 32: -0.17 1.08 -2.08; O 77: -1.11 -2.08 -0.22; O 92: -1.87 1.22 -1.15; O 115: 0.02 -0.89 -2.48; O 94: -0.26 0.34 2.76; O 117: 2.24 1.17 1.23; O 104: -0.26 2.66 1.01; O 80: 2.74 -0.66 -1.03; O 86: 1.36 2.37 -1.62; Zn 67: 2.86 1.26 -0.64; Zn 45: -0.26 -3.20 1.14; Zn 50: -1.90 2.86 -0.11; Zn 57: -1.92 -0.62 2.81; O 123: 1.41 -3.18 0.02; O 120: -3.33 -0.17 1.49; O 109: -3.22 -0.95 -1.87; Zn 39: -1.83 -1.48 -3.19; Zn 55: 0.92 3.86 -0.36; Ga 10: 0.33 -0.14 4.45; Ga 7: -1.61 -3.58 -1.23", "electrons": "one more than O²⁻, OH⁻, H⁻ and H₂ need", "spin's_spread": {"r²SCAN": 0.046, "LAK": 0.046, "HSE06": 0.038}, "atom_with_the_most_spin_in_its_sphere": {"r²SCAN": "Ga 3", "LAK": "Ga 3", "HSE06": "Ga 3"}, "nuclei,_which_are_any_H_and_the_atoms_with_the_most_spin_or_contact_density": [{"nucleus": "⁶⁹Ga of atom 3", "neighbours": "O at 1.79, 1.83 and 1.88 Å; nearest metal Zn at 3.03 Å", "from_the_defect_Å": 1.58, "in_the_perfect_film": "O at 1.79, 1.82, 1.83 and 1.88 Å; nearest metal Zn at 3.01 Å", "moved_from_there_Å": 0.23, "spin_in_s,_p_and_d": {"r²SCAN": "0.087 0.110 0.008", "LAK": "0.090 0.110 0.007", "HSE06": "0.091 0.115 0.010"}, "isotropic_coupling_MHz": {"r²SCAN": 1654, "LAK": 1732, "HSE06": 1716}, "principal_values_MHz": {"r²SCAN": [1582, 1584, 1797], "LAK": [1656, 1657, 1884], "HSE06": [1640, 1641, 1866]}}, {"nucleus": "¹⁷O of atom 117", "neighbours_(and_how_many_O_each_metal_has)": "Ga at 1.79 Å (3 O), Zn at 1.94 Å (4 O), Zn at 1.97 Å (4 O)", "from_the_defect_Å": 2.81, "in_the_perfect_film": "Ga at 1.79 Å (4 O), Zn at 1.93 Å (4 O), Zn at 1.97 Å (4 O)", "moved_from_there_Å": 0.14, "spin_in_s,_p_and_d": {"r²SCAN": "0.004 0.077 0.000", "LAK": "0.005 0.079 0.000", "HSE06": "0.004 0.074 0.000"}, "isotropic_coupling_MHz": {"r²SCAN": -35.4, "LAK": -39.5, "HSE06": -33.7}, "principal_values_MHz": {"r²SCAN": [-19.6, -19.9, -66.6], "LAK": [-24.4, -24.9, -69.3], "HSE06": [-18.2, -18.9, -64.1]}}, {"nucleus": "¹⁷O of atom 94", "neighbours_(and_how_many_O_each_metal_has)": "Ga at 1.83 Å (3 O), Ga at 1.85 Å (4 O), Zn at 1.92 Å (4 O)", "from_the_defect_Å": 2.79, "in_the_perfect_film": "Ga at 1.83 Å (4 O), Ga at 1.85 Å (4 O), Zn at 1.93 Å (4 O)", "moved_from_there_Å": 0.18, "spin_in_s,_p_and_d": {"r²SCAN": "0.007 0.039 0.000", "LAK": "0.007 0.042 0.000", "HSE06": "0.007 0.037 0.000"}, "isotropic_coupling_MHz": {"r²SCAN": -63.7, "LAK": -65.2, "HSE06": -64.4}, "principal_values_MHz": {"r²SCAN": [-55.6, -56.0, -79.6], "LAK": [-57.2, -57.3, -81.1], "HSE06": [-56.1, -56.7, -80.4]}}, {"nucleus": "⁶⁷Zn of atom 53", "neighbours": "O at 1.93, 1.94, 2.00 and 2.29 Å; nearest metal Zn at 2.91 Å", "from_the_defect_Å": 1.99, "in_the_perfect_film": "O at 1.94, 1.95, 1.99 and 2.06 Å; nearest metal Zn at 2.89 Å", "moved_from_there_Å": 0.09, "spin_in_s,_p_and_d": {"r²SCAN": "0.006 0.011 0.011", "LAK": "0.004 0.010 0.012", "HSE06": "0.007 0.012 0.009"}, "isotropic_coupling_MHz": {"r²SCAN": 24.3, "LAK": 16.6, "HSE06": 27.3}, "principal_values_MHz": {"r²SCAN": [20.3, 21.7, 30.8], "LAK": [12.3, 13.8, 23.8], "HSE06": [23.4, 24.6, 33.9]}}, {"nucleus": "⁶⁹Ga of atom 10", "neighbours": "O at 1.83, 1.85, 1.87 and 1.87 Å; nearest metal Zn at 2.82 Å", "from_the_defect_Å": 4.46, "in_the_perfect_film": "O at 1.83, 1.85, 1.86 and 1.87 Å; nearest metal Zn at 2.84 Å", "moved_from_there_Å": 0.09, "spin_in_s,_p_and_d": {"r²SCAN": "0.004 0.004 0.001", "LAK": "0.004 0.004 0.001", "HSE06": "0.004 0.004 0.001"}, "isotropic_coupling_MHz": {"r²SCAN": 79.8, "LAK": 72.6, "HSE06": 69.0}, "principal_values_MHz": {"r²SCAN": [76.7, 76.9, 85.8], "LAK": [69.3, 69.5, 79.0], "HSE06": [65.9, 66.0, 75.1]}}, {"nucleus": "⁶⁹Ga of atom 7", "neighbours": "O at 1.81, 1.85, 1.86 and 1.87 Å; nearest metal Zn at 2.75 Å", "from_the_defect_Å": 4.11, "in_the_perfect_film": "O at 1.81, 1.83, 1.84 and 1.87 Å; nearest metal Zn at 2.77 Å", "moved_from_there_Å": 0.18, "spin_in_s,_p_and_d": {"r²SCAN": "0.002 0.003 0.001", "LAK": "0.002 0.003 0.001", "HSE06": "0.002 0.003 0.001"}, "isotropic_coupling_MHz": {"r²SCAN": 48.1, "LAK": 44.7, "HSE06": 42.8}, "principal_values_MHz": {"r²SCAN": [45.9, 46.1, 52.2], "LAK": [42.4, 42.5, 49.1], "HSE06": [40.7, 40.8, 46.8]}}], "ESR_pattern's_standard_deviation_mT": {"whole": {"r²SCAN": 66.3, "LAK": 69.4, "HSE06": 68.8}, "without_the_nucleus_that_adds_most": {"r²SCAN": 4.4, "LAK": 4.0, "HSE06": 3.8}}, "run_times": ["r²SCAN single point with spin, and hyperfine couplings, in VASP (155 atoms): 977 s on 16 vCPUs (AMD EPYC).", "LAK single point with spin, and hyperfine couplings, in VASP (155 atoms): 1,187 s on 16 vCPUs (Intel Xeon).", "HSE06 single point with spin, and hyperfine couplings, in VASP (155 atoms): 2,834 s on 32 vCPUs (Intel Xeon)."]}